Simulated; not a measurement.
{"formula": "CrP4O12", "space_group": "C2/c", "property": "magnetic ordering temperature, exchange couplings and magnons", "method": {"name": "r²SCAN+U (U = 1 eV on Cr) fit to collinear orders' energies, with a classical Monte Carlo", "program": "The DFT code and UppASD 6.0.2", "known_error": "On oxides and fluorides with a U it was mostly too low, and came within a quarter of the measured ordering temperature for 7 of 9 in our first test but only 1 of 11 in a second, where it gave 0.1 to 2 times the measured one, and it was far too high for a ferromagnetic iodide."}, "notes": ["The couplings are from the energies of collinear orders, with the relaxed crystal held. 16 runs were made, in cells of up to 68 atoms. The k-meshes have 24 to 48 points.", "The Curie–Weiss temperature is much rougher than an ordering temperature, and can have the wrong sign where couplings compete.", "A coupling's neighbours are the number of such pairs that an atom of its first site has, on average.", "With the same couplings, quantum spins S would have mean-field and Curie–Weiss temperatures (S + 1)/S times as large as these classical ones.", "With a U the couplings and magnons may still be too strong. Classical spins order too low, which can hide that in the temperature.", "The remaining notes are on the crystal's structure and ground state.", "r²SCAN+U can choose the wrong magnetic order, or give one to a crystal that really has none."], "structure": {"cell": {"a": 9.275, "b": 13.602, "c": 7.417, "beta": 112.25}, "sites": [["Cr", "4e", 0, 0.1335, 0.25], ["P", "8f", 0.0565, 0.3349, 0.0975], ["P", "8f", 0.1364, 0.078, 0.6966], ["O", "4e", 0, 0.3909, 0.25], ["O", "4e", 0, 0.8753, 0.25], ["O", "8f", 0.059, 0.3435, 0.6005], ["O", "8f", 0.1208, 0.0316, 0.1856], ["O", "8f", 0.1122, 0.2326, 0.1805], ["O", "8f", 0.1438, 0.1269, 0.5188], ["O", "8f", 0.2131, 0.3939, 0.123]], "relaxed_in": "r²SCAN+U (U = 1 eV on Cr)", "starting_structure": "a calculated one from the Alexandria database"}, "values": {"curie_temperature_K": 30, "mean_field_temperature_K": 53, "curie_weiss_temperature_K": 53, "model_keeps_the_order": true, "magnon_bandwidth_meV": 22, "spin_wave_stiffness_meV_Å2": 51, "exchange_stiffness_pJ_per_m": 0.19, "mean_spins_with_what_they_induce_μB": {"Cr": 2.0}, "chief_couplings": [{"pair": "Cr–Cr", "distance_Å": 5.19, "neighbours": 2, "J_meV": 4.48}, {"pair": "Cr–Cr", "distance_Å": 5.68, "neighbours": 2, "J_meV": 1.09}, {"pair": "Cr–Cr", "distance_Å": 7.42, "neighbours": 2, "J_meV": 1.18}, {"pair": "Cr–Cr", "distance_Å": 8.23, "neighbours": 4, "J_meV": 0.06}]}, "ground_state": {"method": "r²SCAN+U", "program": "dft", "energy_above_hull_meV_per_atom": 74, "magnetic_order": "ferromagnetic"}, "notes_on_the_results": {"notes": ["They are fitted to E = −Σ J e·e over pairs of unit vectors, so a positive J favours parallel spins. There are 7 couplings, out to 9.3 Å, which take in those of longer bonds. Of the couplings, 3 are too small to tell from none, and taken as none. The fit misses the energies by 0.04 meV per spin, where those energies span 11 meV per spin.", "All of one atom's couplings add up to: Cr +13.8 meV.", "In the model this order is stable against every small turn, so no spiral, canting or other order lies lower.", "The magnons are from linear spin-wave theory without anisotropy. Their stiffness is the geometric mean of three principal values that run from 22 to 130 meV Å².", "The remaining notes are on the crystal's structure and ground state.", "In our tests on oxides of tetravalent or pentavalent Cr, so narrow a gap in r²SCAN with a U was typically a quarter of HSE06's. So it may be several times too narrow, though the only one that we could set against measurement was too wide."]}, "run_times": {"this_property": ["r²SCAN+U single point, 16 runs (spin-polarised): from 21 s (34 atoms, 48 k-points) to 59 s (68 atoms, 30 k-points) on 16 vCPUs (AMD EPYC), summing to 9.2 min.", "UppASD, classical Heisenberg Monte Carlo temperature scan with the model's ground state and spin waves (2 spins and 10 couplings per cell, supercells of some thousands of spins): 22 s on 16 vCPUs (AMD EPYC).", "Together these used 2.5 vCPU-hours."]}}